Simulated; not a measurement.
{"formula": "NaCdAs", "space_group": "Pnma", "property": "infrared spectrum", "method": {"name": "r²SCAN, from the harmonic vibrations at Γ and the Born charges", "program": "dft", "known_error": "In our tests of r²SCAN on 200 measured infrared and Raman lines of 41 crystals, half of the frequencies were within 1.6% and nine in ten within 7%, soft ones worst, but no intensity was compared with a measurement."}, "notes": ["By symmetry, the optical modes are 6Ag + 3B1g + 6B2g + 3B3g, seen in Raman spectra alone; 5B1u + 2B2u + 5B3u, seen in infrared spectra alone; and 3Au, seen in neither.", "Only a few kinds of bond are examined in naming a mode's motion, so it may also stretch others.", "The lines are at their harmonic, transverse frequencies. Stability away from Γ wasn't calculated. Intensities are areas, averaged over directions and for a mole of the formula as it's written. A relative one has the largest as 100, and is null where symmetry forbids the line. Brackets give the direction of the field that is absorbed. Only the main shares of the kinetic energy are given."], "caution": "Some of these results are doubtful; see the notes after them.", "structure": {"cell": {"a": 7.549, "b": 4.461, "c": 8.071}, "sites": [["Na", "4c", 0.018, 0.25, 0.1741], ["Cd", "4c", 0.1507, 0.25, 0.5749], ["As", "4c", 0.2782, 0.25, 0.8912]], "relaxed_in": "r²SCAN", "starting_structure": "a measured one from the Crystallography Open Database"}, "values": {"infrared_active_lines": 12, "strongest_line_cm-1": null}, "ground_state": {"method": "r²SCAN", "program": "dft", "energy_above_hull_meV_per_atom": 0, "magnetic_order": "none"}, "notes_on_the_results": {"notes": ["In r²SCAN the gap is only 0.09 eV, under our limit of 0.1 eV, below which the response to a field may not be converged. So the spectrum's numbers are only as calculated, and none but the number of lines counts as a value.", "The second strongest line, at 154 cm⁻¹, is 99% as strong as the strongest, so a small error could make them change places.", "The Born charges, as means over directions and each element's atoms, are 1.23 for Na, 2.15 for Cd and −3.37 for As. A line's dipole needn't follow from the mean Born charges, since their principal values run from 1.47 to 2.75 for Cd.", "The highest longitudinal wave lies at 199 cm⁻¹.", "The remaining notes are on the crystal's structure and ground state.", "Learned potentials relaxed some other structures of this formula and put them higher, and DFT didn't calculate them, so one may still be lower.", "In r²SCAN, a gap as narrow as this crystal's is often half the real one, or less."]}, "run_times": {"this_property": ["r²SCAN DFPT Γ-point phonons, permittivity and Born charges with their ground state (12 atoms, 144 k-points, 686-point k-mesh for the density and further k-points of its own for the field's response): 2.8 min on 16 vCPUs (AMD EPYC)."]}}